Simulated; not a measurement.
{"material": "amorphous Ca₀.₇Y₀.₃O₁.₁₅ on 4H-SiC", "family": "amorphous insulators on GaN and silicon carbide", "design": {"channel": "4H-SiC", "host": "Ca", "guest": "Y", "share": 0.3, "nitrogen": 0}, "what": "one periodic stack of amorphous Ca₀.₇Y₀.₃O₁.₁₅ and 4H-SiC(0001), with two interfaces", "formula": "Ca33Y14C120H24O66Si120", "method": "Quenched from the melt with the learned potential PET-MAD, and partly relaxed in r²SCAN with the channel's inner planes held. The barriers use this stack's line-up, HSE06 edges for the channel, and dielectric-dependent PBE0 edges for the vibrating glass. The channel is two mirrored halves, whose backs are capped with hydrogen and face each other across a gap.", "check_against_measurements": {"summary": "Barriers for holes were compared with 18 photoemission values from three groups, mostly of simple oxides on GaN. A change of insulator within one group's values was 0.63 eV off, against 1.03 eV for predicting no change, but among the metal oxides alone it was hardly better than predicting no change. Barriers for electrons failed the same check (1.6 eV off, no better than no change), and oxynitrides, the interface's own dipole and the other properties are unchecked.", "properties": {"barrier for holes": {"bar": "missed, with an error in a change of 0.63 eV, where 0.5 was allowed and predicting no change gives 1.03", "least_change_taken_as_resolved": "0.65 eV"}}, "failed": {"barrier for electrons": "an error in a change of 1.63 eV, against a bar of 0.50 and 1.60 for predicting no change"}}, "known_limit": "Against 12 measured cases on GaN and SiC, ten of this method's conduction edges were within about 0.8 eV, as often high as low. MgO's was about 3 eV too low, and that of an oxide of Al and Ti 1.5 eV too high. So a change in the barrier for electrons between insulators was no better than predicting none.", "caveats": ["By our own rule, a cell is partly crystallised if its cations' strongest Bragg peak is over half a perfect crystal's. Glassy ones have 0.15 to 0.4 of it, and some lie between.", "The hybrid's gaps of these glasses can miss those of real films by about 2 eV either way. Silica's is 9.9 eV against a measured 8.9 (Afanas'ev and Stesmans, 2000), and MgO's barriers on GaN are 2.3 eV for holes and 0.1 for electrons, against a measured 1.2 and 2.8 (Supardan and colleagues, 2019)."], "quench_ps": 14.1, "partly_crystallised": false, "strongest_bragg_peak_of_the_cations": 0.35, "barriers_ev": {"electrons": -1.25, "holes": 3.257}, "r2scan_gap_at_one_k_point_ev": 1.122, "largest_force_left_ev_angstrom": 0.076, "structure_from_learned_potential": {"lattice_angstrom": [[9.228, 5.328, 0.0], [-9.228, 5.328, 0.0], [0.0, 0.0, 47.487]], "sites_fractional": [["Si", 0.9945, 0.4949, 0.5776], ["Si", 0.1707, 0.8366, 0.5775], ["Si", 1.0, 0.0089, 0.5774], ["Si", 0.176, 0.3429, 0.5766], ["Si", 0.3301, 0.6708, 0.5771], ["Si", 0.3307, 0.1617, 0.578], ["Si", 0.5011, 0.503, 0.578], ["Si", 0.6633, 0.8252, 0.5784], ["Si", 0.5087, 0.003, 0.5773], ["Si", 0.6625, 0.3391, 0.5772], ["Si", 0.8453, 0.6746, 0.5775], ["Si", 0.8351, 0.1707, 0.5774], ["C", 0.1614, 0.6653, 0.5641], ["C", 0.3385, 0.0002, 0.5641], ["C", 0.1688, 0.1708, 0.5641], ["C", 0.3386, 0.5081, 0.5635], ["C", 0.5013, 0.833, 0.5641], ["C", 0.4947, 0.3332, 0.5643], ["C", 0.6713, 0.6656, 0.5644], ["C", 0.8286, 0.9991, 0.5649], ["C", 0.6701, 0.1736, 0.5642], ["C", 0.8331, 0.502, 0.564], ["C", 0.0065, 0.8434, 0.5641], ["C", 0.0032, 0.3339, 0.5639], ["Si", 0.1654, 0.6662, 0.5243], ["Si", 0.3342, 1.0, 0.5244], ["Si", 0.1671, 0.1672, 0.5243], ["Si", 0.3345, 0.5016, 0.5241], ["Si", 0.5003, 0.8331, 0.5244], ["Si", 0.4987, 0.3332, 0.5244], ["Si", 0.6674, 0.6663, 0.5245], ["Si", 0.832, 0.9994, 0.5246], ["Si", 0.6673, 0.168, 0.5243], ["Si", 0.8332, 0.5003, 0.5243], ["Si", 0.0012, 0.8353, 0.5243], ["Si", 0.0005, 0.3334, 0.5242], ["C", 0.1667, 0.5, 0.5109], ["C", 0.3333, 0.8333, 0.5109], ["C", 0.1667, 1.0, 0.5109], ["C", 0.3333, 0.3333, 0.5109], ["C", 0.5, 0.6667, 0.5109], ["C", 0.5, 0.1667, 0.5109], ["C", 0.6667, 0.5, 0.5109], ["C", 0.8333, 0.8333, 0.5109], ["C", 0.6667, 1.0, 0.5109], ["C", 0.8333, 0.3333, 0.5109], ["C", 0.0, 0.6667, 0.5109], ["C", 0.0, 0.1667, 0.5109], ["Si", 0.1667, 0.5, 0.471], ["Si", 0.3333, 0.8333, 0.471], ["Si", 0.1667, 1.0, 0.471], ["Si", 0.3333, 0.3333, 0.471], ["Si", 0.5, 0.6667, 0.471], ["Si", 0.5, 0.1667, 0.471], ["Si", 0.6667, 0.5, 0.471], ["Si", 0.8333, 0.8333, 0.471], ["Si", 0.6667, 1.0, 0.471], ["Si", 0.8333, 0.3333, 0.471], ["Si", 0.0, 0.6667, 0.471], ["Si", 0.0, 0.1667, 0.471], ["C", 0.1667, 0.6667, 0.4578], ["C", 0.3333, 0.0, 0.4578], ["C", 0.1667, 0.1667, 0.4578], ["C", 0.3333, 0.5, 0.4578], ["C", 0.5, 0.8333, 0.4578], ["C", 0.5, 0.3333, 0.4578], ["C", 0.6667, 0.6667, 0.4578], ["C", 0.8333, 0.0, 0.4578], ["C", 0.6667, 0.1667, 0.4578], ["C", 0.8333, 0.5, 0.4578], ["C", 0.0, 0.8333, 0.4578], ["C", 0.0, 0.3333, 0.4578], ["Si", 0.1667, 0.6667, 0.418], ["Si", 0.3333, 0.0, 0.418], ["Si", 0.1667, 0.1667, 0.418], ["Si", 0.3333, 0.5, 0.418], ["Si", 0.5, 0.8333, 0.418], ["Si", 0.5, 0.3333, 0.418], ["Si", 0.6667, 0.6667, 0.418], ["Si", 0.8333, 0.0, 0.418], ["Si", 0.6667, 0.1667, 0.418], ["Si", 0.8333, 0.5, 0.418], ["Si", 0.0, 0.8333, 0.418], ["Si", 0.0, 0.3333, 0.418], ["C", 1.0, 0.5, 0.4049], ["C", 0.1667, 0.8333, 0.4049], ["C", 0.0, 0.0, 0.4049], ["C", 0.1667, 0.3333, 0.4049], ["C", 0.3333, 0.6667, 0.4049], ["C", 0.3333, 0.1667, 0.4049], ["C", 0.5, 0.5, 0.4049], ["C", 0.6667, 0.8333, 0.4049], ["C", 0.5, 1.0, 0.4049], ["C", 0.6667, 0.3333, 0.4049], ["C", 0.8333, 0.6667, 0.4049], ["C", 0.8333, 0.1667, 0.4049], ["Si", 1.0, 0.5, 0.365], ["Si", 0.1667, 0.8333, 0.365], ["Si", 0.0, 0.0, 0.365], ["Si", 0.1667, 0.3333, 0.365], ["Si", 0.3333, 0.6667, 0.365], ["Si", 0.3333, 0.1667, 0.365], ["Si", 0.5, 0.5, 0.365], ["Si", 0.6667, 0.8333, 0.365], ["Si", 0.5, 1.0, 0.365], ["Si", 0.6667, 0.3333, 0.365], ["Si", 0.8333, 0.6667, 0.365], ["Si", 0.8333, 0.1667, 0.365], ["C", 0.1667, 0.6667, 0.3517], ["C", 0.3333, 0.0, 0.3517], ["C", 0.1667, 0.1667, 0.3517], ["C", 0.3333, 0.5, 0.3517], ["C", 0.5, 0.8333, 0.3517], ["C", 0.5, 0.3333, 0.3517], ["C", 0.6667, 0.6667, 0.3517], ["C", 0.8333, 0.0, 0.3517], ["C", 0.6667, 0.1667, 0.3517], ["C", 0.8333, 0.5, 0.3517], ["C", 0.0, 0.8333, 0.3517], ["C", 0.0, 0.3333, 0.3517], ["H", 0.1667, 0.6667, 0.3292], ["H", 0.3333, 0.0, 0.3292], ["H", 0.1667, 0.1667, 0.3292], ["H", 0.3333, 0.5, 0.3292], ["H", 0.5, 0.8333, 0.3292], ["H", 0.5, 0.3333, 0.3292], ["H", 0.6667, 0.6667, 0.3292], ["H", 0.8333, 0.0, 0.3292], ["H", 0.6667, 0.1667, 0.3292], ["H", 0.8333, 0.5, 0.3292], ["H", 0.0, 0.8333, 0.3292], ["H", 0.0, 0.3333, 0.3292], ["Si", 0.9954, 0.4935, 0.9995], ["Si", 0.168, 0.8403, 0.9995], ["Si", 0.0003, 0.0102, 0.9985], ["Si", 0.1744, 0.3438, 0.0002], ["Si", 0.3325, 0.6775, 0.9999], ["Si", 0.3305, 0.1688, 0.9996], ["Si", 0.4999, 0.5044, 0.9992], ["Si", 0.6669, 0.8314, 0.9993], ["Si", 0.5082, 0.0075, 0.9989], ["Si", 0.6618, 0.3386, 0.9997], ["Si", 0.8405, 0.671, 0.9999], ["Si", 0.8328, 0.1684, 0.9999], ["C", 0.1614, 0.6683, 0.0124], ["C", 0.3372, 0.0038, 0.0124], ["C", 0.1669, 0.1724, 0.0131], ["C", 0.3371, 0.5104, 0.0131], ["C", 0.5029, 0.8383, 0.0129], ["C", 0.4957, 0.3363, 0.0132], ["C", 0.6695, 0.6669, 0.0128], ["C", 0.8316, 0.0012, 0.0127], ["C", 0.6694, 0.174, 0.013], ["C", 0.8332, 0.501, 0.0132], ["C", 0.0029, 0.8427, 0.0126], ["C", 0.002, 0.3329, 0.0133], ["Si", 0.1654, 0.6669, 0.0526], ["Si", 0.3342, 0.0006, 0.0525], ["Si", 0.1664, 0.1675, 0.0528], ["Si", 0.3342, 0.502, 0.0529], ["Si", 0.5006, 0.8342, 0.0527], ["Si", 0.4991, 0.3339, 0.0528], ["Si", 0.667, 0.6664, 0.0527], ["Si", 0.8331, 1.0, 0.0527], ["Si", 0.6671, 0.1679, 0.0528], ["Si", 0.8333, 0.5, 0.0528], ["Si", 0.0006, 0.8354, 0.0526], ["Si", 0.0003, 0.3331, 0.053], ["C", 0.1667, 0.5, 0.0662], ["C", 0.3333, 0.8333, 0.0662], ["C", 0.1667, 1.0, 0.0662], ["C", 0.3333, 0.3333, 0.0662], ["C", 0.5, 0.6667, 0.0662], ["C", 0.5, 0.1667, 0.0662], ["C", 0.6667, 0.5, 0.0662], ["C", 0.8333, 0.8333, 0.0662], ["C", 0.6667, 1.0, 0.0662], ["C", 0.8333, 0.3333, 0.0662], ["C", 0.0, 0.6667, 0.0662], ["C", 0.0, 0.1667, 0.0662], ["Si", 0.1667, 0.5, 0.106], ["Si", 0.3333, 0.8333, 0.106], ["Si", 0.1667, 1.0, 0.106], ["Si", 0.3333, 0.3333, 0.106], ["Si", 0.5, 0.6667, 0.106], ["Si", 0.5, 0.1667, 0.106], ["Si", 0.6667, 0.5, 0.106], ["Si", 0.8333, 0.8333, 0.106], ["Si", 0.6667, 1.0, 0.106], ["Si", 0.8333, 0.3333, 0.106], ["Si", 0.0, 0.6667, 0.106], ["Si", 0.0, 0.1667, 0.106], ["C", 0.1667, 0.6667, 0.1193], ["C", 0.3333, 0.0, 0.1193], ["C", 0.1667, 0.1667, 0.1193], ["C", 0.3333, 0.5, 0.1193], ["C", 0.5, 0.8333, 0.1193], ["C", 0.5, 0.3333, 0.1193], ["C", 0.6667, 0.6667, 0.1193], ["C", 0.8333, 0.0, 0.1193], ["C", 0.6667, 0.1667, 0.1193], ["C", 0.8333, 0.5, 0.1193], ["C", 0.0, 0.8333, 0.1193], ["C", 0.0, 0.3333, 0.1193], ["Si", 0.1667, 0.6667, 0.1591], ["Si", 0.3333, 0.0, 0.1591], ["Si", 0.1667, 0.1667, 0.1591], ["Si", 0.3333, 0.5, 0.1591], ["Si", 0.5, 0.8333, 0.1591], ["Si", 0.5, 0.3333, 0.1591], ["Si", 0.6667, 0.6667, 0.1591], ["Si", 0.8333, 0.0, 0.1591], ["Si", 0.6667, 0.1667, 0.1591], ["Si", 0.8333, 0.5, 0.1591], ["Si", 0.0, 0.8333, 0.1591], ["Si", 0.0, 0.3333, 0.1591], ["C", 1.0, 0.5, 0.1722], ["C", 0.1667, 0.8333, 0.1722], ["C", 0.0, 0.0, 0.1722], ["C", 0.1667, 0.3333, 0.1722], ["C", 0.3333, 0.6667, 0.1722], ["C", 0.3333, 0.1667, 0.1722], ["C", 0.5, 0.5, 0.1722], ["C", 0.6667, 0.8333, 0.1722], ["C", 0.5, 1.0, 0.1722], ["C", 0.6667, 0.3333, 0.1722], ["C", 0.8333, 0.6667, 0.1722], ["C", 0.8333, 0.1667, 0.1722], ["Si", 1.0, 0.5, 0.2121], ["Si", 0.1667, 0.8333, 0.2121], ["Si", 0.0, 0.0, 0.2121], ["Si", 0.1667, 0.3333, 0.2121], ["Si", 0.3333, 0.6667, 0.2121], ["Si", 0.3333, 0.1667, 0.2121], ["Si", 0.5, 0.5, 0.2121], ["Si", 0.6667, 0.8333, 0.2121], ["Si", 0.5, 1.0, 0.2121], ["Si", 0.6667, 0.3333, 0.2121], ["Si", 0.8333, 0.6667, 0.2121], ["Si", 0.8333, 0.1667, 0.2121], ["C", 0.1667, 0.6667, 0.2254], ["C", 0.3333, 0.0, 0.2254], ["C", 0.1667, 0.1667, 0.2254], ["C", 0.3333, 0.5, 0.2254], ["C", 0.5, 0.8333, 0.2254], ["C", 0.5, 0.3333, 0.2254], ["C", 0.6667, 0.6667, 0.2254], ["C", 0.8333, 0.0, 0.2254], ["C", 0.6667, 0.1667, 0.2254], ["C", 0.8333, 0.5, 0.2254], ["C", 0.0, 0.8333, 0.2254], ["C", 0.0, 0.3333, 0.2254], ["H", 0.1667, 0.6667, 0.2479], ["H", 0.3333, 0.0, 0.2479], ["H", 0.1667, 0.1667, 0.2479], ["H", 0.3333, 0.5, 0.2479], ["H", 0.5, 0.8333, 0.2479], ["H", 0.5, 0.3333, 0.2479], ["H", 0.6667, 0.6667, 0.2479], ["H", 0.8333, 0.0, 0.2479], ["H", 0.6667, 0.1667, 0.2479], ["H", 0.8333, 0.5, 0.2479], ["H", 0.0, 0.8333, 0.2479], ["H", 0.0, 0.3333, 0.2479], ["O", 0.1818, 0.1847, 0.6712], ["Y", 0.4771, 0.8608, 0.8236], ["O", 0.1841, 0.8436, 0.6741], ["O", 0.3492, 0.2623, 0.8429], ["Y", 0.3468, 0.559, 0.9361], ["O", 0.8403, 0.5156, 0.9068], ["Ca", 0.1178, 0.1501, 0.8195], ["O", 0.7579, 0.6305, 0.7299], ["O", 0.6491, 0.3495, 0.6117], ["O", 0.0012, 0.2346, 0.8475], ["O", 0.7053, 0.6169, 0.8492], ["O", 0.8794, 0.6943, 0.6112], ["Ca", 0.2557, 0.3691, 0.8744], ["O", 0.217, 0.5352, 0.6713], ["O", 0.5574, 0.203, 0.6677], ["Ca", 0.9073, 0.8779, 0.7575], ["Ca", 0.1799, 0.5307, 0.7591], ["O", 0.5207, 0.5206, 0.673], ["Ca", 0.0216, 0.6472, 0.9399], ["Ca", 0.5328, 0.5015, 0.7542], ["O", 0.5343, 0.0067, 0.6113], ["O", 0.5188, 0.8292, 0.6715], ["O", 0.9392, 0.738, 0.7897], ["Ca", 0.7845, 0.3193, 0.938], ["O", 0.1293, 0.8146, 0.9034], ["Ca", 0.692, 0.9778, 0.6388], ["O", 0.3165, 0.6758, 0.6114], ["Y", 0.9739, 0.7314, 0.7017], ["Ca", 0.6438, 0.7447, 0.702], ["O", 0.8374, 0.1709, 0.9065], ["O", 0.0338, 0.6125, 0.8549], ["O", 0.1703, 0.8511, 0.9647], ["O", 0.3834, 0.6504, 0.8511], ["Ca", 0.8298, 0.824, 0.82], ["O", 0.7532, 0.9629, 0.7281], ["Ca", 0.5487, 0.1912, 0.7589], ["O", 0.3262, 0.6968, 0.9656], ["O", 0.5309, 0.0161, 0.9648], ["Ca", 0.1174, 0.6423, 0.6399], ["O", 0.1077, 0.1481, 0.9041], ["O", 0.4191, 0.626, 0.7337], ["O", 0.4397, 0.3022, 0.7277], ["Ca", 0.439, 0.3145, 0.6413], ["O", 0.0634, 0.9442, 0.7228], ["Ca", 0.4706, 0.3134, 0.9348], ["O", 0.8681, 0.5152, 0.6712], ["Ca", 0.6455, 0.4034, 0.6998], ["O", 0.3661, 0.098, 0.9119], ["Ca", 0.2969, 0.3984, 0.7024], ["Y", 0.7842, 0.3243, 0.6407], ["Ca", 0.8558, 0.5198, 0.7645], ["O", 0.8319, 0.1644, 0.965], ["O", 0.6174, 0.0469, 0.7902], ["O", 0.9807, 0.4643, 0.9653], ["Ca", 0.51, 0.8623, 0.7559], ["Y", 0.2433, 0.6985, 0.8777], ["O", 0.156, 0.4763, 0.9048], ["Ca", 0.1232, 0.7331, 0.8134], ["O", 0.7267, 0.2949, 0.8422], ["O", 0.4948, 0.507, 0.9642], ["Ca", 0.0447, 0.8988, 0.6391], ["O", 0.8614, 0.6738, 0.9659], ["O", 0.439, 0.9818, 0.7268], ["O", 0.0062, 0.0352, 0.9636], ["O", 0.9506, 0.3781, 0.7846], ["O", 0.6156, 0.4009, 0.7863], ["Ca", 0.2942, 0.07, 0.7068], ["Ca", 0.9141, 0.382, 0.8749], ["Y", 0.8217, 0.1992, 0.8153], ["Y", 0.0489, 0.221, 0.639], ["O", 0.7477, 0.2897, 0.7289], ["O", 0.7908, 0.8201, 0.9], ["O", 0.0717, 0.6175, 0.7275], ["Y", 0.0232, 0.2346, 0.9372], ["O", 0.8643, 0.1907, 0.6696], ["Ca", 0.9705, 0.0649, 0.6995], ["O", 0.6514, 0.7981, 0.613], ["Ca", 0.3609, 0.8978, 0.9355], ["O", 0.0186, 0.9446, 0.8502], ["Ca", 0.6985, 0.6605, 0.9386], ["O", 0.8586, 0.8271, 0.6732], ["O", 0.1795, 0.8389, 0.612], ["Ca", 0.375, 0.9917, 0.6399], ["O", 0.4495, 0.7765, 0.9086], ["Y", 0.5944, 0.3897, 0.8321], ["O", 0.1934, 0.3665, 0.9655], ["O", 0.9729, 0.4714, 0.6119], ["Ca", 0.7157, 0.639, 0.6409], ["Ca", 0.6738, 0.9703, 0.9355], ["O", 0.9214, 0.0475, 0.7911], ["O", 0.9971, 0.0323, 0.612], ["Ca", 0.8811, 0.1845, 0.7539], ["Ca", 0.2689, 0.0425, 0.869], ["O", 0.0823, 0.3109, 0.7274], ["Y", 0.8996, 0.0385, 0.8765], ["O", 0.3249, 0.7385, 0.789], ["O", 0.8413, 0.1787, 0.6124], ["Y", 0.1548, 0.0089, 0.9342], ["O", 0.3145, 0.8824, 0.8455], ["O", 0.6945, 0.912, 0.8462], ["O", 0.6675, 0.8176, 0.9651], ["O", 0.3149, 0.1618, 0.9654], ["Ca", 0.6428, 0.0828, 0.6995], ["Ca", 0.9799, 0.4107, 0.7003], ["Y", 0.9132, 0.7008, 0.8778], ["O", 0.5, 0.5074, 0.6128], ["O", 0.3205, 0.1404, 0.6122], ["O", 0.1985, 0.3639, 0.6109], ["Y", 0.5766, 0.701, 0.8756], ["Ca", 0.3072, 0.7484, 0.701], ["O", 0.4671, 0.5019, 0.9039], ["Y", 0.415, 0.6202, 0.6437], ["O", 0.6444, 0.343, 0.9657]]}, "structure_after_r2scan": {"lattice_angstrom": [[9.228, 5.328, 0.0], [-9.228, 5.328, 0.0], [0.0, 0.0, 47.487]], "sites_fractional": [["Si", 0.9925, 0.4909, 0.5773], ["Si", 0.1685, 0.8328, 0.5774], ["Si", 0.999, 0.0049, 0.5772], ["Si", 0.1748, 0.3401, 0.5771], ["Si", 0.3298, 0.6689, 0.5772], ["Si", 0.3291, 0.1584, 0.5778], ["Si", 0.4995, 0.4996, 0.5774], ["Si", 0.6636, 0.8229, 0.5779], ["Si", 0.5075, 0.0008, 0.5772], ["Si", 0.6619, 0.3363, 0.5769], ["Si", 0.8434, 0.6702, 0.5774], ["Si", 0.8344, 0.1666, 0.5772], ["C", 0.1606, 0.6623, 0.5644], ["C", 0.3369, 0.9972, 0.5642], ["C", 0.1677, 0.1684, 0.5644], ["C", 0.3369, 0.5055, 0.5638], ["C", 0.5008, 0.8313, 0.5643], ["C", 0.4938, 0.3301, 0.5642], ["C", 0.6702, 0.6626, 0.5643], ["C", 0.8286, 0.9964, 0.5647], ["C", 0.6697, 0.1712, 0.5643], ["C", 0.8321, 0.4991, 0.5638], ["C", 0.0047, 0.8397, 0.5642], ["C", 0.0024, 0.3309, 0.5641], ["Si", 0.1652, 0.6656, 0.5244], ["Si", 0.334, 0.9994, 0.5243], ["Si", 0.1669, 0.167, 0.5244], ["Si", 0.3341, 0.5011, 0.5241], ["Si", 0.5001, 0.8327, 0.5244], ["Si", 0.4985, 0.3326, 0.5243], ["Si", 0.6673, 0.6657, 0.5244], ["Si", 0.8321, 0.999, 0.5244], ["Si", 0.6673, 0.1677, 0.5243], ["Si", 0.833, 0.4999, 0.5241], ["Si", 0.001, 0.8348, 0.5243], ["Si", 0.0005, 0.3328, 0.5242], ["C", 0.1667, 0.5, 0.5109], ["C", 0.3333, 0.8333, 0.5109], ["C", 0.1667, 1.0, 0.5109], ["C", 0.3333, 0.3333, 0.5109], ["C", 0.5, 0.6667, 0.5109], ["C", 0.5, 0.1667, 0.5109], ["C", 0.6667, 0.5, 0.5109], ["C", 0.8333, 0.8333, 0.5109], ["C", 0.6667, 1.0, 0.5109], ["C", 0.8333, 0.3333, 0.5109], ["C", 0.0, 0.6667, 0.5109], ["C", 0.0, 0.1667, 0.5109], ["Si", 0.1667, 0.5, 0.471], ["Si", 0.3333, 0.8333, 0.471], ["Si", 0.1667, 1.0, 0.471], ["Si", 0.3333, 0.3333, 0.471], ["Si", 0.5, 0.6667, 0.471], ["Si", 0.5, 0.1667, 0.471], ["Si", 0.6667, 0.5, 0.471], ["Si", 0.8333, 0.8333, 0.471], ["Si", 0.6667, 1.0, 0.471], ["Si", 0.8333, 0.3333, 0.471], ["Si", 0.0, 0.6667, 0.471], ["Si", 0.0, 0.1667, 0.471], ["C", 0.1667, 0.6667, 0.4578], ["C", 0.3333, 0.0, 0.4578], ["C", 0.1667, 0.1667, 0.4578], ["C", 0.3333, 0.5, 0.4578], ["C", 0.5, 0.8333, 0.4578], ["C", 0.5, 0.3333, 0.4578], ["C", 0.6667, 0.6667, 0.4578], ["C", 0.8333, 0.0, 0.4578], ["C", 0.6667, 0.1667, 0.4578], ["C", 0.8333, 0.5, 0.4578], ["C", 0.0, 0.8333, 0.4578], ["C", 0.0, 0.3333, 0.4578], ["Si", 0.1667, 0.6667, 0.418], ["Si", 0.3333, 0.0, 0.418], ["Si", 0.1667, 0.1667, 0.418], ["Si", 0.3333, 0.5, 0.418], ["Si", 0.5, 0.8333, 0.418], ["Si", 0.5, 0.3333, 0.418], ["Si", 0.6667, 0.6667, 0.418], ["Si", 0.8333, 0.0, 0.418], ["Si", 0.6667, 0.1667, 0.418], ["Si", 0.8333, 0.5, 0.418], ["Si", 0.0, 0.8333, 0.418], ["Si", 0.0, 0.3333, 0.418], ["C", 1.0, 0.5, 0.4049], ["C", 0.1667, 0.8333, 0.4049], ["C", 0.0, 0.0, 0.4049], ["C", 0.1667, 0.3333, 0.4049], ["C", 0.3333, 0.6667, 0.4049], ["C", 0.3333, 0.1667, 0.4049], ["C", 0.5, 0.5, 0.4049], ["C", 0.6667, 0.8333, 0.4049], ["C", 0.5, 1.0, 0.4049], ["C", 0.6667, 0.3333, 0.4049], ["C", 0.8333, 0.6667, 0.4049], ["C", 0.8333, 0.1667, 0.4049], ["Si", 1.0, 0.5, 0.365], ["Si", 0.1667, 0.8333, 0.365], ["Si", 0.0, 0.0, 0.365], ["Si", 0.1667, 0.3333, 0.365], ["Si", 0.3333, 0.6667, 0.365], ["Si", 0.3333, 0.1667, 0.365], ["Si", 0.5, 0.5, 0.365], ["Si", 0.6667, 0.8333, 0.365], ["Si", 0.5, 1.0, 0.365], ["Si", 0.6667, 0.3333, 0.365], ["Si", 0.8333, 0.6667, 0.365], ["Si", 0.8333, 0.1667, 0.365], ["C", 0.1667, 0.6667, 0.3517], ["C", 0.3333, 0.0, 0.3517], ["C", 0.1667, 0.1667, 0.3517], ["C", 0.3333, 0.5, 0.3517], ["C", 0.5, 0.8333, 0.3517], ["C", 0.5, 0.3333, 0.3517], ["C", 0.6667, 0.6667, 0.3517], ["C", 0.8333, 0.0, 0.3517], ["C", 0.6667, 0.1667, 0.3517], ["C", 0.8333, 0.5, 0.3517], ["C", 0.0, 0.8333, 0.3517], ["C", 0.0, 0.3333, 0.3517], ["H", 0.1667, 0.6667, 0.3292], ["H", 0.3333, 0.0, 0.3292], ["H", 0.1667, 0.1667, 0.3292], ["H", 0.3333, 0.5, 0.3292], ["H", 0.5, 0.8333, 0.3292], ["H", 0.5, 0.3333, 0.3292], ["H", 0.6667, 0.6667, 0.3292], ["H", 0.8333, 0.0, 0.3292], ["H", 0.6667, 0.1667, 0.3292], ["H", 0.8333, 0.5, 0.3292], ["H", 0.0, 0.8333, 0.3292], ["H", 0.0, 0.3333, 0.3292], ["Si", 0.995, 0.4911, 0.9999], ["Si", 0.1671, 0.8365, 0.9999], ["Si", 0.9991, 0.0059, 0.999], ["Si", 0.1717, 0.3392, 0.0005], ["Si", 0.3314, 0.6734, 1.0], ["Si", 0.3295, 0.1658, 0.9999], ["Si", 0.4982, 0.5005, 0.9995], ["Si", 0.6656, 0.8289, 0.9997], ["Si", 0.506, 0.0044, 0.999], ["Si", 0.6618, 0.3361, 1.0], ["Si", 0.8393, 0.6684, 0.0002], ["Si", 0.8319, 0.165, 0.0003], ["C", 0.1613, 0.6655, 0.0125], ["C", 0.336, 0.0012, 0.0125], ["C", 0.1659, 0.1693, 0.0132], ["C", 0.3352, 0.5066, 0.013], ["C", 0.5013, 0.8355, 0.0128], ["C", 0.4952, 0.3333, 0.0131], ["C", 0.6682, 0.6643, 0.0127], ["C", 0.8308, 0.9983, 0.0128], ["C", 0.6682, 0.1711, 0.0129], ["C", 0.8327, 0.499, 0.0132], ["C", 0.0021, 0.8394, 0.0127], ["C", 0.0007, 0.3302, 0.0134], ["Si", 0.1653, 0.6663, 0.0527], ["Si", 0.3341, 0.0002, 0.0526], ["Si", 0.1662, 0.167, 0.0529], ["Si", 0.3339, 0.5014, 0.0529], ["Si", 0.5003, 0.8338, 0.0527], ["Si", 0.499, 0.3333, 0.0529], ["Si", 0.6667, 0.6658, 0.0527], ["Si", 0.8329, 0.9995, 0.0528], ["Si", 0.6669, 0.1674, 0.0528], ["Si", 0.8331, 0.4996, 0.0529], ["Si", 0.0004, 0.8348, 0.0527], ["Si", 0.0, 0.3325, 0.0531], ["C", 0.1667, 0.5, 0.0662], ["C", 0.3333, 0.8333, 0.0662], ["C", 0.1667, 1.0, 0.0662], ["C", 0.3333, 0.3333, 0.0662], ["C", 0.5, 0.6667, 0.0662], ["C", 0.5, 0.1667, 0.0662], ["C", 0.6667, 0.5, 0.0662], ["C", 0.8333, 0.8333, 0.0662], ["C", 0.6667, 1.0, 0.0662], ["C", 0.8333, 0.3333, 0.0662], ["C", 0.0, 0.6667, 0.0662], ["C", 0.0, 0.1667, 0.0662], ["Si", 0.1667, 0.5, 0.106], ["Si", 0.3333, 0.8333, 0.106], ["Si", 0.1667, 1.0, 0.106], ["Si", 0.3333, 0.3333, 0.106], ["Si", 0.5, 0.6667, 0.106], ["Si", 0.5, 0.1667, 0.106], ["Si", 0.6667, 0.5, 0.106], ["Si", 0.8333, 0.8333, 0.106], ["Si", 0.6667, 1.0, 0.106], ["Si", 0.8333, 0.3333, 0.106], ["Si", 0.0, 0.6667, 0.106], ["Si", 0.0, 0.1667, 0.106], ["C", 0.1667, 0.6667, 0.1193], ["C", 0.3333, 0.0, 0.1193], ["C", 0.1667, 0.1667, 0.1193], ["C", 0.3333, 0.5, 0.1193], ["C", 0.5, 0.8333, 0.1193], ["C", 0.5, 0.3333, 0.1193], ["C", 0.6667, 0.6667, 0.1193], ["C", 0.8333, 0.0, 0.1193], ["C", 0.6667, 0.1667, 0.1193], ["C", 0.8333, 0.5, 0.1193], ["C", 0.0, 0.8333, 0.1193], ["C", 0.0, 0.3333, 0.1193], ["Si", 0.1667, 0.6667, 0.1591], ["Si", 0.3333, 0.0, 0.1591], ["Si", 0.1667, 0.1667, 0.1591], ["Si", 0.3333, 0.5, 0.1591], ["Si", 0.5, 0.8333, 0.1591], ["Si", 0.5, 0.3333, 0.1591], ["Si", 0.6667, 0.6667, 0.1591], ["Si", 0.8333, 0.0, 0.1591], ["Si", 0.6667, 0.1667, 0.1591], ["Si", 0.8333, 0.5, 0.1591], ["Si", 0.0, 0.8333, 0.1591], ["Si", 0.0, 0.3333, 0.1591], ["C", 1.0, 0.5, 0.1722], ["C", 0.1667, 0.8333, 0.1722], ["C", 0.0, 0.0, 0.1722], ["C", 0.1667, 0.3333, 0.1722], ["C", 0.3333, 0.6667, 0.1722], ["C", 0.3333, 0.1667, 0.1722], ["C", 0.5, 0.5, 0.1722], ["C", 0.6667, 0.8333, 0.1722], ["C", 0.5, 1.0, 0.1722], ["C", 0.6667, 0.3333, 0.1722], ["C", 0.8333, 0.6667, 0.1722], ["C", 0.8333, 0.1667, 0.1722], ["Si", 1.0, 0.5, 0.2121], ["Si", 0.1667, 0.8333, 0.2121], ["Si", 0.0, 0.0, 0.2121], ["Si", 0.1667, 0.3333, 0.2121], ["Si", 0.3333, 0.6667, 0.2121], ["Si", 0.3333, 0.1667, 0.2121], ["Si", 0.5, 0.5, 0.2121], ["Si", 0.6667, 0.8333, 0.2121], ["Si", 0.5, 1.0, 0.2121], ["Si", 0.6667, 0.3333, 0.2121], ["Si", 0.8333, 0.6667, 0.2121], ["Si", 0.8333, 0.1667, 0.2121], ["C", 0.1667, 0.6667, 0.2254], ["C", 0.3333, 0.0, 0.2254], ["C", 0.1667, 0.1667, 0.2254], ["C", 0.3333, 0.5, 0.2254], ["C", 0.5, 0.8333, 0.2254], ["C", 0.5, 0.3333, 0.2254], ["C", 0.6667, 0.6667, 0.2254], ["C", 0.8333, 0.0, 0.2254], ["C", 0.6667, 0.1667, 0.2254], ["C", 0.8333, 0.5, 0.2254], ["C", 0.0, 0.8333, 0.2254], ["C", 0.0, 0.3333, 0.2254], ["H", 0.1667, 0.6667, 0.2479], ["H", 0.3333, 0.0, 0.2479], ["H", 0.1667, 0.1667, 0.2479], ["H", 0.3333, 0.5, 0.2479], ["H", 0.5, 0.8333, 0.2479], ["H", 0.5, 0.3333, 0.2479], ["H", 0.6667, 0.6667, 0.2479], ["H", 0.8333, 0.0, 0.2479], ["H", 0.6667, 0.1667, 0.2479], ["H", 0.8333, 0.5, 0.2479], ["H", 0.0, 0.8333, 0.2479], ["H", 0.0, 0.3333, 0.2479], ["O", 0.1665, 0.1583, 0.6718], ["Y", 0.4661, 0.8352, 0.8237], ["O", 0.1732, 0.8219, 0.6743], ["O", 0.3409, 0.2371, 0.8428], ["Y", 0.3393, 0.5429, 0.9369], ["O", 0.8386, 0.4972, 0.9066], ["Ca", 0.1077, 0.1231, 0.8205], ["O", 0.7452, 0.6021, 0.7299], ["O", 0.6486, 0.3456, 0.6116], ["O", 0.99, 0.2082, 0.8474], ["O", 0.6943, 0.591, 0.8492], ["O", 0.8744, 0.6847, 0.6113], ["Ca", 0.2507, 0.3457, 0.8754], ["O", 0.2012, 0.5082, 0.6711], ["O", 0.5549, 0.1859, 0.667], ["Ca", 0.8956, 0.8506, 0.7575], ["Ca", 0.1678, 0.5051, 0.7587], ["O", 0.5103, 0.4987, 0.6727], ["Ca", 0.0135, 0.6406, 0.9406], ["Ca", 0.5218, 0.4742, 0.7536], ["O", 0.5312, 0.0056, 0.6114], ["O", 0.5064, 0.8025, 0.6714], ["O", 0.9266, 0.7102, 0.7899], ["Ca", 0.787, 0.3129, 0.9391], ["O", 0.1257, 0.7975, 0.903], ["Ca", 0.6778, 0.9648, 0.6383], ["O", 0.3171, 0.6743, 0.6118], ["Y", 0.9617, 0.7053, 0.7014], ["Ca", 0.6298, 0.7177, 0.7016], ["O", 0.8329, 0.1524, 0.9064], ["O", 0.0263, 0.5891, 0.855], ["O", 0.1691, 0.8434, 0.9649], ["O", 0.3757, 0.6272, 0.851], ["Ca", 0.8207, 0.7998, 0.8205], ["O", 0.7398, 0.9356, 0.7283], ["Ca", 0.5371, 0.1643, 0.7583], ["O", 0.3249, 0.688, 0.9655], ["O", 0.5249, 0.011, 0.9646], ["Ca", 0.1116, 0.6319, 0.639], ["O", 0.1011, 0.129, 0.9039], ["O", 0.4077, 0.5993, 0.7338], ["O", 0.4276, 0.275, 0.7273], ["Ca", 0.4494, 0.3073, 0.6398], ["O", 0.0507, 0.918, 0.7232], ["Ca", 0.4729, 0.3031, 0.9351], ["O", 0.8617, 0.4928, 0.6722], ["Ca", 0.6358, 0.3786, 0.6994], ["O", 0.3639, 0.0847, 0.9123], ["Ca", 0.2846, 0.371, 0.702], ["Y", 0.7803, 0.3106, 0.6396], ["Ca", 0.8425, 0.4917, 0.7646], ["O", 0.8308, 0.1585, 0.9653], ["O", 0.6062, 0.0207, 0.7899], ["O", 0.9807, 0.4616, 0.9656], ["Ca", 0.4986, 0.8367, 0.7556], ["Y", 0.2353, 0.6744, 0.8781], ["O", 0.1502, 0.455, 0.9044], ["Ca", 0.1129, 0.7064, 0.8136], ["O", 0.7188, 0.2709, 0.8419], ["O", 0.491, 0.4994, 0.9645], ["Ca", 0.0339, 0.8836, 0.639], ["O", 0.8591, 0.6718, 0.966], ["O", 0.4266, 0.9557, 0.7263], ["O", 0.0043, 0.0269, 0.9639], ["O", 0.9366, 0.3496, 0.7844], ["O", 0.6007, 0.3731, 0.7861], ["Ca", 0.2782, 0.043, 0.7065], ["Ca", 0.9055, 0.3586, 0.8749], ["Y", 0.8112, 0.1714, 0.8154], ["Y", 0.044, 0.2073, 0.6388], ["O", 0.7353, 0.2628, 0.7291], ["O", 0.7846, 0.7972, 0.8995], ["O", 0.061, 0.5916, 0.7275], ["Y", 0.0189, 0.2182, 0.9376], ["O", 0.8542, 0.1674, 0.67], ["Ca", 0.9558, 0.0365, 0.699], ["O", 0.6552, 0.7955, 0.6124], ["Ca", 0.3554, 0.88, 0.9358], ["O", 0.0087, 0.9198, 0.8505], ["Ca", 0.6926, 0.6556, 0.94], ["O", 0.8481, 0.8034, 0.6739], ["O", 0.1736, 0.8316, 0.612], ["Ca", 0.3655, 0.981, 0.6389], ["O", 0.4406, 0.7558, 0.9081], ["Y", 0.5839, 0.3629, 0.832], ["O", 0.1865, 0.3565, 0.9655], ["O", 0.9672, 0.4629, 0.6116], ["Ca", 0.7049, 0.6356, 0.639], ["Ca", 0.6677, 0.9658, 0.9366], ["O", 0.9129, 0.0221, 0.7912], ["O", 0.9956, 0.0231, 0.612], ["Ca", 0.8695, 0.1575, 0.7537], ["Ca", 0.2601, 0.0169, 0.87], ["O", 0.0714, 0.2856, 0.7276], ["Y", 0.8913, 0.0163, 0.8773], ["O", 0.315, 0.7125, 0.7891], ["O", 0.8391, 0.1688, 0.6124], ["Y", 0.1568, 0.0017, 0.9356], ["O", 0.305, 0.8585, 0.8455], ["O", 0.6855, 0.8882, 0.8461], ["O", 0.6651, 0.8144, 0.9654], ["O", 0.3137, 0.1583, 0.9655], ["Ca", 0.6315, 0.0589, 0.6991], ["Ca", 0.9696, 0.3852, 0.7], ["Y", 0.9059, 0.6786, 0.8777], ["O", 0.4959, 0.5002, 0.6124], ["O", 0.3173, 0.1351, 0.6121], ["O", 0.1955, 0.3604, 0.6118], ["Y", 0.5687, 0.6787, 0.8759], ["Ca", 0.295, 0.7237, 0.7006], ["O", 0.4586, 0.4824, 0.9043], ["Y", 0.3952, 0.5923, 0.6431], ["O", 0.6472, 0.3409, 0.9657]]}, "definitions": "The barrier for holes is the channel's valence edge less the insulator's, and that for electrons is the insulator's conduction edge less the channel's. By our own rule, the glass's valence edge passes over one filled level for every 20 anions, which in oxides usually puts it 0.2 to 0.7 eV under the highest, and with nitrogen can put it further. Its conduction edge passes over up to as many empty levels that are spread over fewer than ten atoms.", "run_times": ["r²SCAN and HSE06 on the channel's crystal (8 atoms): 8 s on 16 vCPUs (Intel Xeon).", "melt, quench and vibrations of the glass with PET-MAD, 6 runs (101 atoms): 681 to 1,760 s each on 4 vCPUs (AMD EPYC, Intel Xeon).", "r²SCAN relaxation of the glass in the DFT code, 6 runs (101 atoms): 188 to 1,106 s each on 16 vCPUs (Intel Xeon).", "levels of the glass in the DFT code, once with HSE06 and twice with dielectric-dependent PBE0, 6 runs (101 atoms): 273 to 957 s each on 16 vCPUs (Intel Xeon).", "melt and quench of the insulator on the channel with PET-MAD, 10 runs (281 atoms): 476 to 1,694 s each on 16 vCPUs (AMD EPYC, Intel Xeon).", "r²SCAN relaxation of the stack in the DFT code, 10 runs (377 atoms): 290 to 853 s each on 16 vCPUs (Intel Xeon)."]}